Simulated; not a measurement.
{"formula": "Sc4GaS2", "space_group": "Cmcm", "property": "plasma frequency and Fermi velocity", "method": {"name": "r²SCAN", "program": "The DFT code and BoltzTraP2 26.3.1", "known_error": "In our tests on 28 metals, its plasma frequencies missed the measured ones by 13% in the median and were mostly too high, most of all in the magnets Fe and FeSn, at 1.7 and 2.6 times the measured."}, "notes": ["BoltzTraP2 interpolated the bands from 363 irreducible k-points. The sums over the Fermi surface are at 300 K, without spin–orbit coupling. The plasma frequency is Drude's, unscreened. All electrons are taken to have one mean free path λ, which isn't calculated. Correlations that make electrons heavier are left out."], "values": {"plasma_frequency_eV": 2.43, "rms_fermi_velocity_1e5_m_per_s": 2.63, "resistivity_times_mean_free_path_1e-16_ohm_m2": 23.0, "lowest_plasma_frequency_eV": 1.71, "highest_plasma_frequency_eV": 2.97, "resistivity_times_mean_free_path_along_best_axis_1e-16_ohm_m2": 15.9, "resistivity_times_mean_free_path_along_worst_axis_1e-16_ohm_m2": 43.7}, "structure": {"cell": {"a": 3.635, "b": 12.151, "c": 12.416}, "sites": [["Sc", "4a", 0, 0, 0], ["Sc", "4c", 0, 0.4347, 0.25], ["Sc", "8f", 0, 0.2701, 0.6216], ["Ga", "4c", 0, 0.1063, 0.25], ["S", "8f", 0, 0.3642, 0.0589]], "relaxed_in": "r²SCAN", "starting_structure": "a calculated one from the Alexandria database"}, "ground_state": {"method": "r²SCAN", "program": "dft", "energy_above_hull_meV_per_atom": 3, "magnetic_order": "none"}, "notes_on_the_results": {"notes": ["The plasma frequency is 2.97 eV along a, 2.46 along b and 1.71 along c, with a root mean square of 2.43. On their own k-mesh, these sums have 0.64 states per eV and atom at the Fermi level.", "The resistivity times λ is 15.9 × 10⁻¹⁶ Ω m² along a, 22.3 along b and 43.7 along c, with a harmonic mean of 23.0."]}, "run_times": {"this_property": ["r²SCAN single point with band energies, 5 runs (14 atoms, 192 k-points): from 13 s (bands at 68 k-points) to 29 s (bands at 320 k-points) on 16 vCPUs (AMD EPYC), summing to 1.9 min.", "BoltzTraP2, band interpolation and Boltzmann transport, 3 runs (14 atoms, 8 bands): from 3 s (68 irreducible k-points) to 4 s (363 irreducible k-points) on 4 vCPUs (AMD EPYC), summing to 10 s.", "Together these used 32 vCPU-minutes."]}}